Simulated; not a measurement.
{"formula": "NaTlAg2Te2", "space_group": "P-3m1", "property": "refractive index and optical absorption", "method": {"name": "r²SCAN with spin–orbit coupling, by independent particles, with the shift that would give HSE06's gap without the coupling, and without excitons, local fields or phonons", "program": "dft", "known_error": "In our tests it missed 15 measured gaps of compounds of Tl, Pb or Bi by 0.4 eV on average, mostly too low, and eight refractive indices were 4% too high."}, "notes": ["Each transition is smeared by 0.1 eV, which limits how well an onset is placed.", "The remaining notes are on the crystal's structure and ground state.", "The ground state's two gaps alone don't show whether spin–orbit coupling has inverted the bands.", "r²SCAN+rVV10 puts Cu's and Ag's filled d levels too high, so such a compound's gap is typically 0.6 to 1.1 eV too narrow, and can close.", "With spin–orbit coupling a gap in r²SCAN+rVV10 is usually too narrow, unless the bands are inverted, so it needn't be nearer the real one than the gap without."], "caution": "Some of these results are doubtful; see the notes after them.", "values": {"refractive_index_at_long_wavelengths": 3.25, "electronic_permittivity": 10.6, "refractive_index_at_589_nm": 3.63, "refractive_index_at_589_nm_by_polarisation": {"across c": 3.71, "along c": 3.46}, "birefringence_at_long_wavelengths": 0.497, "birefringence_at_589_nm": 0.254, "abbe_number": null, "onset_of_direct_absorption_at_1_per_μm_eV": 0.85, "onset_above_band_gap_eV": 0.03, "onset_of_direct_absorption_at_10_per_μm_eV": 2.14, "direct_absorption_at_589_nm_per_μm": 9.1, "efficiency_of_an_ideal_solar_cell_0.5_μm_thick_by_direct_absorption_percent": 25.0}, "structure": {"cell": {"a": 4.767, "c": 8.337}, "sites": [["Na", "1a", 0, 0, 0], ["Tl", "1b", 0, 0, 0.5], ["Ag", "2d", "1/3", "2/3", 0.2318], ["Te", "2d", "1/3", "2/3", 0.7703]], "relaxed_in": "r²SCAN+rVV10", "starting_structure": "a calculated one from the Alexandria database"}, "ground_state": {"method": "r²SCAN+rVV10", "program": "dft", "energy_above_hull_meV_per_atom": 32, "magnetic_order": "none"}, "notes_on_the_results": {"notes": ["Every transition is moved up by 0.35 eV, which without the coupling would make the least direct gap 1.07 eV, as in HSE06. The coupling narrows r²SCAN's least direct gap by 0.22 eV, to 0.50 eV, which the shift makes 0.85 eV. It narrows r²SCAN's band gap by 0.23 eV, and the same change turns the 1.05 eV in HSE06 into 0.82 eV.", "Some polarisation reaches 1 per μm at 0.85 eV, and at 1.33 eV all of them do, a spread of 0.48 eV. By axis, it is first reached at 0.85 eV across c and 1.33 eV along c.", "Up to 8 eV, the mean ε₂, smoothed by 0.1 eV, has a peak of 13 at 3.4 eV.", "Light of 589 nm lies above the direct gap, so the index there is the real part of a complex one, which we haven't tested and which can change fast with the wavelength. The mean index rises by 0.7296 from 656 to 486 nm, for an Abbe number of 3.6, which doesn't count, since the crystal absorbs at or near those wavelengths.", "Sunlight (AM1.5G) offers 53.2 mA/cm² above the band gap of 0.82 eV, of which a film 500 nm thick on a mirror, with no reflection at its front, absorbs 50.8. With only the radiative loss of a perfect absorber with that gap, a film's efficiency would be 25.0%.", "Without the coupling, by the same functional and shift, absorption would reach 1 per μm at 1.07 eV, which is 0.02 eV above its band gap of 1.05 eV; the spread between polarisations would be 0.28 eV; at 589 nm the absorption would be 8.3 per μm and the index 3.47; a film's efficiency would be 30.2%."]}, "run_times": {"this_property": ["r²SCAN single point, 2 runs (6 atoms): 4 s (75 k-points) and 7 s (288 k-points) on 4 vCPUs (AMD EPYC).", "r²SCAN single point with band energies, 2 runs (6 atoms, 196 k-points): 5 s (bands at 18 k-points) and 13 s (bands at 125 k-points) on 4 vCPUs (AMD EPYC).", "HSE06 single point, 2 runs (6 atoms, 144 k-points): 7 s each on 16 vCPUs (AMD EPYC).", "r²SCAN+SOC single point with band energies (6 atoms, 144 k-points, with a search for the band edges over many further k-points): 13 s on 16 vCPUs (Intel Xeon).", "r²SCAN+SOC ground state and band symmetries (6 atoms, 144 k-points): 11 s on 16 vCPUs (AMD EPYC).", "r²SCAN+SOC single point with independent-particle optics (6 atoms, 375 k-points, 10,125-point k-mesh for the optics, 152 bands): 3.3 min on 16 vCPUs (AMD EPYC).", "r²SCAN single point with independent-particle optics (6 atoms, 375 k-points, 10,125-point k-mesh for the optics, 76 bands): 22 s on 16 vCPUs (AMD EPYC).", "r²SCAN single point with independent-particle optics (6 atoms, 243 k-points, 76 bands, k·p interpolation between the k-points): 25 s on 4 vCPUs (AMD EPYC).", "Together these used 72 vCPU-minutes."]}}